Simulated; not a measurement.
{"formula": "La2Al4O9", "space_group": "Pbam", "property": "effective masses", "method": {"name": "r²SCAN without spin–orbit coupling or phonons, as the bare bands' conductivity masses, averaged over each edge's carriers at 300 K", "program": "The DFT code and BoltzTraP2 26.3.1"}, "notes": ["A carrier's mass is the harmonic mean over directions.", "The distance to the next band is the least at one k-point, among the states within 0.1 eV of the edge.", "A density-of-states mass gives the effective density of states at 300 K, and can lie under the conductivity mass where a band isn't parabolic.", "Coordinates of k are in the reciprocal axes of the conventional cell.", "The remaining notes are on the crystal's structure and ground state.", "The gap in r²SCAN is typically 20 to 30% too narrow, by our tests."], "caution": "Some of these results are doubtful; see the notes after them.", "structure": {"cell": {"a": 7.639, "b": 8.395, "c": 5.666}, "sites": [["La", "4g", 0.1489, 0.325, 0], ["Al", "4e", 0, 0, 0.2588], ["Al", "4h", 0.1425, 0.6612, 0.5], ["O", "2d", 0, 0.5, 0.5], ["O", "4g", 0.1533, 0.0514, 0], ["O", "4h", 0.1479, 0.0727, 0.5], ["O", "8i", 0.103, 0.782, 0.2499]], "relaxed_in": "r²SCAN", "starting_structure": "a calculated one from the Materials Project"}, "values": {"electron_mass_mₑ": 4.7, "electron_masses_by_direction_mₑ": {"along c": 3.3, "along b": 4.7, "along a": 8.2}, "electron_density_of_states_mass_mₑ": 4.0, "effective_density_of_conduction_states_at_300_K_per_cm3": 2e+20, "conduction_bottom_at": "Γ", "distance_to_the_next_conduction_band_eV": 0.0, "hole_mass_mₑ": 5.9, "hole_masses_by_direction_mₑ": {"along a": 3.3, "along b": 9.6, "along c": 10}, "hole_density_of_states_mass_mₑ": 11, "effective_density_of_valence_states_at_300_K_per_cm3": 9.5e+20, "valence_top_at": "near k = (0.39, 0.32, 0)", "distance_to_the_next_valence_band_eV": 0.0}, "ground_state": {"method": "r²SCAN", "program": "dft", "energy_above_hull_meV_per_atom": 115, "magnetic_order": "none"}, "notes_on_the_results": {"on_the_method": {"known_error": "We have no test on bands as narrow as its electrons' and holes', whose masses depend strongly on the functional, and whose real carriers often hop as small polarons."}}, "run_times": {"this_property": ["r²SCAN single point with band energies, 5 runs (30 atoms, 24 k-points): from 9 s (bands at 36 k-points) to 30 s (bands at 320 k-points) on 16 vCPUs (AMD EPYC), summing to 1.9 min.", "r²SCAN single point with band energies (30 atoms, 24 k-points, bands at 1 k-point): 10 s on 4 vCPUs (AMD EPYC).", "BoltzTraP2, band interpolation and Boltzmann transport (30 atoms, 10 bands, 464 irreducible k-points): 9 s on 4 vCPUs (Intel Xeon).", "Together these used 31 vCPU-minutes."]}}